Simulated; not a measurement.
{"formula": "Pd3CrSe4", "space_group": "P-43m", "property": "altermagnetism and spin splitting", "method": {"name": "r²SCAN", "program": "dft", "known_error": "Its classing of a given order agreed with a second analysis for all 137 antiferromagnets in our tests, so it is as sure as the calculated order and structure."}, "notes": ["In the calculated order, spins are opposed in all of the Cr–Cr pairs at 5.80 Å and in none at 8.20 Å. The real crystal's pattern can be another.", "The remaining notes are on the crystal's structure and ground state.", "Without a U, r²SCAN can turn an insulating sulfide or selenide with moments into a metal, as r²SCAN did GaV₄S₈ in our tests, though most such metals had no gap in HSE06 either."], "caution": "The crystal's structure or ground state is in some doubt; see the notes after the results.", "values": {"is_altermagnet": false, "largest_spin_moment_within_a_sphere_μB": 0.52}, "structure": {"cell": {"a": 5.796}, "sites": [["Pd", "3c", 0, 0.5, 0.5], ["Cr", "1b", 0.5, 0.5, 0.5], ["Se", "4e", 0.2683, 0.2683, 0.2683]], "relaxed_in": "r²SCAN", "starting_structure": "a calculated one from the Alexandria database"}, "ground_state": {"method": "r²SCAN", "program": "dft", "energy_above_hull_meV_per_atom": 207, "magnetic_order": "antiferromagnetic", "kind_of_order_is_decided_in_this_method": false}, "notes_on_the_results": {"notes": ["It isn't an altermagnet, since a translation takes one spin's atoms to the other's, which makes the two spins' bands the same at every k-point. None of the orders that were searched is one.", "The remaining notes are on the crystal's structure and ground state.", "The magnetic order is undecided, since the lowest states are too close to rank with confidence. Only some starts reach its moments, and DFT often gives such a metal moments that the real one lacks, so this one's may not be real."]}}